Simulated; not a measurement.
{"title": "Selective deposition: binding and first reactions of TaCl₅ [tantalum pentachloride] on bare Cu(111)", "notation": "A star marks what is bound to the surface.", "series": [{"series": "Selective deposition: TaCl₅ [tantalum pentachloride] on each surface", "what_changes": "the surface"}, {"series": "Selective deposition: each precursor on bare Cu(111)", "what_changes": "the precursor"}], "method": {"slab": "The slab was cut from the bulk crystal, with 4 atomic layers. The lowest 2 are held at the bulk's places. For this record DFT relaxed all but the 32 held atoms of the slab's 64 (Cu₆₄), in a periodic cell of 10.07 by 10.07 Å at 120° (0.88 nm²) that is 25 Å high.", "dft": "Plane-wave PAW DFT, with a cutoff of 510 eV (around which the plane waves fade out), a 4×4 mesh of k-points shifted from Γ by 0.5 and 0.5 of a step, Gaussian smearing of 0.2 eV and a dipole correction. Each gas is one molecule in a box, at the same cutoff. Structures were converged on r²SCAN+rVV10's own forces, to 0.03 eV/Å unless a doubt says otherwise, by our optimiser, in which a learned potential only chooses the next point. Each energy is then a single point with a search for lower electronic states, magnetic ones included. The values in optB88-vdW, rev-vdW-DF2 and RPBE are such single points on r²SCAN+rVV10's structures, and not those methods' own minima or saddles. RPBE has no dispersion term, so can put a state that dispersion binds, as it does a large adsorbed molecule, far too high.", "search_for_poses": "Poses of the whole molecule were proposed by the learned potential PET-MAD-S 1.6.0 and another learned potential, from 208 starts and by brief heating. DFT relaxed 6 of the lowest. The bound state is the lowest that stayed whole, of those and of the reactions' own starts, and a lower one may exist.", "search_for_reactions": "The sorts of reaction were chosen by rule, from the molecule's groups and the face's sites. Each was searched with the potential PET-MAD (PET-MAD-S 1.6, learned from r²SCAN without spin), with D3(BJ) added, from many docked starts at a few sites of each kind and from the lowest poses, by climbing from half-made bonds and by driving them. DFT followed the likeliest paths of the likeliest sorts, going by their tops and by how firmly their products are held. A product is its own path's, and a lower one may lie at another site. A saddle has a negative curvature in DFT, and was followed down on both sides. No barrier was searched for between the gas, the bound state and a path's own start. A lower path, or another reaction altogether, may exist.", "warnings": "The optimiser's points go through the program's interface for dynamics, which can warn of a trajectory's energy whenever the search jumps to an unrelated structure. A real change of electronic state at a given structure shows against its single point, and is then listed as a doubt.", "states": "All of these are r²SCAN+rVV10's, unless a key names another method. An atom's number is its place in the cell, and a bonded neighbour is any atom within about 1.3 times the sum of the covalent radii, which at a saddle can be a mere contact. Energies count from the surface before the step, with any arriving gas far away. An imaginary wavenumber is from DFT's curvature along a direction that the optimiser's model gave, so its size is a lower limit. Where a molecule has no bound empty level, its LUMO is a state of its box. A d band's centre is taken from 10 eV below the Fermi level to 5 eV above. The dipole is the whole cell's, and is positive where its positive end is on top. Lists of vibrations hold the other atoms still, and so can give a smaller imaginary one. Positions are those of the molecule and the atoms that hold it, with the vacuum along +z."}, "known_errors": ["This method's transition states missed our check against measurements: r²SCAN+rVV10 put 18 of 19, mostly of small molecules on silicon and metals, lower against the gas than experiments do, and was off by 0.38 eV on average (76% of their mean size, or 3.7 decades in a rate at 250 °C), and rev-vdW-DF2 by 0.30 eV (59%). A second check judged r²SCAN+rVV10's mean errors by pass marks that we fixed beforehand. Its measurements are mostly of small molecules, and its desorptions mostly of weakly bound ones, near 200 K. The 55 free-energy barriers to desorption from metals were 22% off, mostly too high, which passes, but is no better than guessing one value for all (rev-vdW-DF2 was 30% off, mostly too low, and misses). Without Au and Ag r²SCAN+rVV10's error is 32%, which would miss. The 31 on bare oxides and graphite were 18% off, which passes (rev-vdW-DF2 was 29% off, and misses). The 20 prefactors of desorption were 1.5 decades off, mostly too high, which only just passes, but is no better than guessing one value for all. The 16 free-energy barriers to a first reaction on metals were 26% off, mostly too low, which misses (rev-vdW-DF2 was 26% off, mostly too low, and misses). The 14 free-energy barriers to a layer's decomposition on metals were 51% off, mostly too high, which misses, and is no better than guessing one value for all (rev-vdW-DF2 was 50% off, and misses). The worst was four times too high, in a perfect layer that left its fragments no free site, and 3 more layers gave no value. The 10 chances that a precursor reacts at a collision were 4.2 decades off, too high in 8, which misses, and is no better than guessing one value for all (rev-vdW-DF2 was 4.0 decades off, too high in 8, and misses). About half of those references are our estimates from the dose that saturates a face, whereas the calculation is for its best site. The 12 chances that H₂ or CH₄ reacts at a collision with a metal were 1.6 decades off, too high in 12, which passes (rev-vdW-DF2 was 1.0 decades off, too high in 10, and passes). The 43 full layers' densities were 27% off, which misses. On metals the outcome was right for 42 of 43 molecules that react on heating, and 18 of 27 that leave whole, which misses. Another 5 of its slowest cases hadn't ended. No rate was checked for a precursor of Mo, Ru or Hf, on a native oxide, or for any precursor on a layer.", "In r²SCAN+rVV10, 39 bound states moved by 0.02 eV on average (1% of the binding), and by 0.2 eV at most. The tops of 34 fastest reactions moved by 0.11 eV (11% of the barrier): four were lower by 0.1 to 0.5 eV, and three were higher, the worst by 0.8 and 1.2 eV. Once a slower reaction's top fell by 0.5 eV, which made it the fastest. Both searches share their potentials and their rules for sites, so they can miss the same path.", "Outside the rates, energies are electronic ones, extrapolated to no smearing, with no zero-point, thermal or entropy terms and no spin–orbit coupling. They hold for this slab and coverage, and the slab's size wasn't varied for this case.", "The face is one ideal slab, without steps, defects or impurities other than any that its description names, and it carries one such molecule in each cell.", "These are calculated steps on ideal slabs, and no forecast of whether or where a film grows, even where the methods agree. A rule that we built on such steps called 22 of 50 published cases of selective deposition rightly (44%), where always saying “no selectivity” gets 25."], "binding": {"value": {"quantity": "adsorption energy, which is negative where it binds. With its sign turned it's the barrier to desorption, if none lies in the way of adsorption", "eV": {"r²SCAN+rVV10": -1.61, "optB88-vdW": -1.0, "rev-vdW-DF2": -0.98, "RPBE": 0.92}, "agreement": "The slab's 3 methods with dispersion agree on the sign, and span 0.63 eV, or 39% of r²SCAN+rVV10's value. RPBE, without dispersion, has the opposite sign to r²SCAN+rVV10."}, "relaxed_poses_above_the_lowest_in_r²SCAN+rVV10_eV": "0.00, 0.00, 0.01, 0.01, 0.03, 0.06. These are the relaxations' own energies, before any search for a lower magnetic state.", "held_by": "3 bonds between its Ta and the face's Cu and 6 bonds between its Cl and the face's Cu", "shortest_distances_Å": {"its Ta to the face's Cu": 2.52, "its Cl to the face's Cu": 2.42}, "its_most_stretched_bond": "Ta–Cl, by 10%", "states": {"the surface alone": {"bonded_neighbours_Å": {"Cu49": "9 Cu at 2.50 to 2.52", "Cu50": "9 Cu at 2.50 to 2.52"}, "bader_charges_e": {"Cu49": -0.03, "Cu50": -0.03}, "work_function_eV": 4.93, "d_band_centres_from_the_fermi_level_eV": {"Cu49": -2.64, "Cu50": -2.64}, "dipole_e_Å": 0.0}, "the free molecule": {"bonded_neighbours_Å": {"Ta65": "Cl66 2.27, Cl68 2.27, Cl67 2.27, Cl70 2.32, Cl69 2.32", "Cl69": "Ta65 2.32"}, "bader_charges_e": {"Ta65": 2.56, "Cl69": -0.54}, "homo_lumo_gap_eV": {"r²SCAN+rVV10": 3.79}}, "the bound molecule": {"bonded_neighbours_Å": {"Cu49": "9 Cu at 2.40 to 2.57, Ta65 2.52", "Cu50": "Cl69 2.42, 9 Cu at 2.51 to 2.60, Ta65 3.00", "Ta65": "Cl67 2.33, Cl68 2.37, Cl69 2.37, Cl70 2.48, Cl66 2.49, Cu49 2.52, Cu50 3.00, Cu54 3.01", "Cl69": "Ta65 2.37, Cu50 2.42"}, "bader_charges_e": {"Cu49": -0.28, "Cu50": 0.08, "Ta65": 2.21, "Cl69": -0.56, "sum over the atoms from the gas": -0.6}, "work_function_eV": 5.26, "dipole_e_Å": -0.15}}, "vibrations": {"method": "r²SCAN+rVV10, harmonic, with imaginary wavenumbers written as negative", "moving_atoms": "Cl5Ta", "zero_point_energy_less_the_reactants_eV": -0.01, "wavenumbers_per_cm": [348, 306, 286, 237, 226, 188, 184, 168, 148, 144, 92, 86, 83, 61, 60, 39, 29, 26]}, "positions_Å": "Cu49 -0.01 5.86 11.99; Cu50 -1.29 8.00 12.24; Cu52 1.25 3.63 12.19; Cu53 2.52 5.81 12.17; Cu54 1.27 8.00 12.24; Cu61 -2.54 5.81 12.17; Cu64 -1.27 3.63 12.19; Ta65 -0.01 6.41 14.45; Cl66 -1.79 4.68 14.38; Cl67 -0.03 6.01 16.75; Cl68 1.66 8.08 14.63; Cl69 -1.68 8.09 14.63; Cl70 1.76 4.68 14.39"}, "reactions": [{"sort": "scission of its Ta–Cl bond", "equation": "TaCl₅ → TaCl₄* + Cl*", "reacting_bonds": {"where_the_path's_search_began": "with only the ligand brought to a Cu atom bonded to nine Cu", "bonds_to_break": ["Ta65–Cl66"], "pairs_that_the_search_drew_together": ["Cl66–Cu49"]}, "outcome": "One saddle was found on the path. The product has a lower form, which a learned potential found and DFT relaxed, and the way to it wasn't calculated. The reaction energy is that form's.", "values": [{"quantity": "barrier, from the bound molecule to the highest saddle", "eV": {"r²SCAN+rVV10": 0.2, "optB88-vdW": 0.23, "rev-vdW-DF2": 0.23, "RPBE": 0.21}, "agreement": "The slab's 3 methods with dispersion span 0.03 eV, or 15% of r²SCAN+rVV10's value."}, {"quantity": "energy of the highest saddle, from the reactants apart", "eV": {"r²SCAN+rVV10": -1.41, "optB88-vdW": -0.77, "rev-vdW-DF2": -0.75, "RPBE": 1.13}, "agreement": "The slab's 3 methods with dispersion agree on the sign, and span 0.66 eV, or 47% of r²SCAN+rVV10's value. RPBE, without dispersion, has the opposite sign to r²SCAN+rVV10."}, {"quantity": "reaction energy with all the products on the surface, from the reactants apart", "eV": {"r²SCAN+rVV10": -2.05, "optB88-vdW": -1.35, "rev-vdW-DF2": -1.32, "RPBE": 0.6}, "agreement": "The slab's 3 methods with dispersion agree on the sign, and span 0.73 eV, or 36% of r²SCAN+rVV10's value. RPBE, without dispersion, has the opposite sign to r²SCAN+rVV10."}], "states": [{"state": "the path's start", "is": "a minimum", "energy_eV": -1.61, "lengths_Å": {"Ta65–Cl66": 2.48, "Cl66–Cu49": 2.5}, "bonded_neighbours_Å": {"Cu49": "Cl66 2.50, 9 Cu at 2.50 to 2.57", "Ta65": "Cl68 2.33, Cl70 2.37, Cl67 2.37, Cl66 2.48, Cl69 2.49, Cu61 2.53, Cu60 3.00, Cu57 3.00", "Cl66": "Ta65 2.48, Cu49 2.50, Cu64 2.60"}, "bader_charges_e": {"Cu49": 0.11, "Ta65": 2.21, "Cl66": -0.59, "sum over the atoms from the gas": -0.6}, "work_function_eV": 5.26, "dipole_e_Å": -0.15, "other_bonds_since_the_reactants": "Cu50–Cl69, Cu57–Ta65, Cu57–Cl67, Cu60–Ta65, Cu60–Cl70, Cu61–Ta65, Cu62–Cl69 and Cu64–Cl66 formed"}, {"state": "the saddle", "is": "a saddle", "energy_eV": -1.41, "lengths_Å": {"Ta65–Cl66": 3.07, "Cl66–Cu49": 2.4}, "imaginary_wavenumber_per_cm": 92, "bonded_neighbours_Å": {"Cu49": "Cl66 2.40, 9 Cu at 2.49 to 2.58", "Ta65": "Cl68 2.30, Cl67 2.31, Cl70 2.36, Cl69 2.49, Cl66 3.07, Cu61 2.48, Cu60 3.07, Cu57 3.07", "Cl66": "Cu64 2.39, Cu49 2.40, Cu52 2.54, Ta65 3.07"}, "bader_charges_e": {"Cu49": 0.13, "Ta65": 2.12, "Cl66": -0.58, "sum over the atoms from the gas": -0.68}, "work_function_eV": 5.07, "dipole_e_Å": -0.06, "other_bonds_since_the_reactants": "Cu50–Cl69, Cu52–Cl66, Cu57–Ta65, Cu57–Cl67, Cu60–Ta65, Cu60–Cl70, Cu61–Ta65, Cu62–Cl69 and 1 more formed"}, {"state": "the path's end", "is": "a minimum", "energy_eV": -1.83, "lengths_Å": {"Ta65–Cl66": 4.17, "Cl66–Cu49": 2.51}, "bonded_neighbours_Å": {"Cu49": "9 Cu at 2.48 to 2.61, Cl66 2.51", "Ta65": "Cl68 2.28, Cl70 2.37, Cl69 2.40, Cl67 2.43, Cu61 2.46, Cu57 2.77, Cu62 2.95, Cu60 3.16", "Cl66": "Cu52 2.25, Cu64 2.41, Cu49 2.51"}, "bader_charges_e": {"Cu49": 0.14, "Ta65": 1.98, "Cl66": -0.54, "sum over the atoms from the gas": -0.82}, "work_function_eV": 5.07, "dipole_e_Å": -0.05, "other_bonds_since_the_reactants": "Cu52–Cl66, Cu57–Ta65, Cu57–Cl67, Cu60–Ta65, Cu60–Cl70, Cu61–Ta65, Cu62–Ta65, Cu62–Cl69 and 1 more formed"}, {"state": "the settled product", "bonded_neighbours_Å": {"Cu49": "9 Cu at 2.45 to 2.57", "Ta65": "Cl67 2.30, Cl69 2.37, Cl70 2.39, Cl68 2.41, Cu57 2.40, Cu61 2.88, Cu60 3.03, Cu62 3.14", "Cl66": "Cu52 2.35, Cu64 2.35, Cu63 2.37"}, "bader_charges_e": {"Cu49": 0.02, "Ta65": 2.0, "Cl66": -0.54}, "work_function_eV": 5.07, "dipole_e_Å": -0.05}], "vibrations_at_its_top": {"method": "r²SCAN+rVV10, harmonic, with imaginary wavenumbers written as negative", "moving_atoms": "Cl5Ta", "zero_point_energy_less_the_reactants_eV": -0.01, "wavenumbers_per_cm": [365, 343, 300, 229, 220, 186, 165, 147, 130, 114, 106, 87, 74, 65, 40, 32, 27, -89]}, "positions_Å": {"the saddle": "Cu49 -0.01 5.85 12.18; Cu50 -1.26 8.01 12.18; Cu52 1.27 3.63 12.17; Cu57 -5.06 5.83 12.21; Cu60 -3.78 3.62 12.24; Cu62 -3.79 8.01 12.18; Cu64 -1.27 3.60 12.14; Ta65 -2.99 5.59 14.46; Cl66 -0.17 4.43 14.10; Cl67 -5.23 6.04 14.74; Cl68 -1.90 5.75 16.48; Cl69 -2.67 8.07 14.40; Cl70 -3.47 3.30 14.70", "the settled product": "Cu49 0.03 5.85 12.09; Cu52 1.30 3.67 12.19; Cu60 -3.82 3.62 12.25; Cu61 -2.51 5.85 12.19; Cu62 -3.80 8.00 12.23; Cu63 -0.02 1.43 12.17; Cu64 -1.29 3.64 12.15; Ta65 -4.42 5.74 14.33; Cl66 -0.02 2.93 14.00; Cl67 -6.45 5.51 15.39; Cl68 -2.04 5.98 14.56; Cl69 -4.44 8.08 14.75; Cl70 -3.97 3.43 14.71"}}], "rates": {"about": "Rates are by transition-state theory, from each named method's energies on r²SCAN+rVV10's structures, with a value for each temperature. The spread is the range of the methods' logarithms. rev-vdW-DF2 and optB88-vdW are close kin, so their agreement shows little. Gases are ideal, with their translation, rigid rotation, symmetry number and spin. Calculated vibrations are r²SCAN+rVV10's harmonic ones, of the whole molecule and of the surface's light atoms that it engages. A small imaginary one counts as real, and any under 50 cm⁻¹ is raised to that. Every site is taken to cover 0.2 nm², to match the calculated one, to ignore its neighbours and to trap each molecule that strikes it while it's empty. Desorption follows from that by detailed balance. “At once” marks a constant over kT/h, about 10¹³ s⁻¹, where this theory fails and no spread is given. A reaction's rate is how fast an unreacted site is converted for good, if that were its only reaction. A product can fall back until its by-product leaves, or until a further step uses it up, which is assumed to take a second. Only the time that a site spends unreacted is counted, so a rate can exceed that step's. The rate includes the wait for a molecule, so it can't exceed the collisions, and methods that all reach that limit may still differ on the barrier. Tunnelling, other conformers and a weakly bound molecule's free gliding are left out, so the spread isn't the whole error. These are single steps on an ideal face, and not rates of growth.", "celsius": [150, 250, 350, 450], "gas_pressure_Pa": 10, "log10_collisions_with_a_site_per_second": [4.1, 4.1, 4.0, 4.0], "the_whole_molecule": {"vibrations": "calculated", "entropy_of_adsorption_J_per_mol_K_at_250_C_and_1_bar": -167, "desorption": {"log10_prefactor_per_second_at_250_C": 16.6, "arrhenius_activation_energy_eV_at_250_C": {"r²SCAN+rVV10": 1.5, "rev-vdW-DF2": 0.88, "optB88-vdW": 0.89}, "log10_rate_constant_per_second": {"r²SCAN+rVV10": [-1.3, 2.1, 4.4, 6.1], "rev-vdW-DF2": [6.1, 8.1, 9.5, 10.4], "optB88-vdW": [6.0, 8.0, 9.4, 10.3], "spread": [7.4, 6.0, 5.1, 4.3]}}, "log10_share_of_sites_taken_if_it_did_not_react": {"r²SCAN+rVV10": [0.0, 0.0, -0.5, -2.0], "rev-vdW-DF2": [-2.0, -4.1, -5.4, -6.4], "optB88-vdW": [-1.8, -3.9, -5.3, -6.3], "spread": [2.0, 4.1, 4.9, 4.4]}}, "reactions": [{"equation": "TaCl₅ → TaCl₄* + Cl*", "note": "By r²SCAN+rVV10 at 350 °C its product mostly falls back, so its rate rests on the assumed further step, and would be higher if that is quicker, as when its parts move apart on the metal or one of them desorbs.", "vibrations": "calculated", "over_its_transition_state_from_the_bound_molecule": {"log10_prefactor_per_second_at_250_C": 12.4, "arrhenius_activation_energy_eV_at_250_C": {"r²SCAN+rVV10": 0.2, "rev-vdW-DF2": 0.23, "optB88-vdW": 0.23}, "log10_rate_constant_per_second": {"r²SCAN+rVV10": [10.1, 10.5, 10.8, 11.0], "rev-vdW-DF2": [9.7, 10.2, 10.6, 10.8], "optB88-vdW": [9.7, 10.2, 10.6, 10.8], "spread": [0.4, 0.3, 0.2, 0.2]}}, "log10_reverse_rate_constant_per_second": {"r²SCAN+rVV10": [5.0, 6.5, 7.4, 8.2], "rev-vdW-DF2": [5.9, 7.2, 8.0, 8.7], "optB88-vdW": [5.7, 7.0, 7.9, 8.6], "spread": [0.9, 0.7, 0.6, 0.5]}, "log10_rate_of_first_reaching_its_product_per_site_per_second": {"r²SCAN+rVV10": [4.1, 4.1, 4.0, 4.0], "rev-vdW-DF2": [4.1, 4.1, 4.0, 3.9], "optB88-vdW": [4.1, 4.1, 4.0, 3.9], "spread": [0.0, 0.0, 0.0, 0.1]}, "log10_rate_per_site_per_second": {"r²SCAN+rVV10": [4.1, 3.8, 2.8, 0.8], "rev-vdW-DF2": [1.8, -1.0, -2.9, -4.2], "optB88-vdW": [2.2, -0.7, -2.7, -4.0], "spread": [2.3, 4.8, 5.7, 5.0]}}]}, "run_times": ["placing of the adsorbate's starts, by geometry alone: 3 s on 4 vCPUs (Intel Xeon).", "relaxations with a learned potential, and not DFT, 2 runs (70 atoms): 1 to 14 s each on one shared H100.", "anneals by molecular dynamics, and relaxations with a learned potential, and not DFT, 2 runs (70 atoms): 36 to 49 s each on one shared H100.", "search for poses with the learned potential PET-MAD-S 1.6.0 and D3 (70 atoms): 685 s on 16 vCPUs (Intel Xeon).", "r²SCAN+rVV10 relaxation, with the learned potential PET-MAD choosing the steps, 8 runs (64 to 70 atoms): 83 to 321 s each on 16 vCPUs (AMD EPYC, Intel Xeon).", "r²SCAN+rVV10 single point, with a search for lower electronic states, 6 runs (64 to 70 atoms): 494 to 2,064 s each on 16 vCPUs (AMD EPYC, Intel Xeon).", "r²SCAN+rVV10 relaxation of a molecule in the DFT code, with the learned potential PET-MAD choosing the steps (6 atoms): 21 s on 8 vCPUs (AMD EPYC).", "r²SCAN+rVV10 single point of a molecule in the DFT code, with a search for lower electronic states (6 atoms): 31 s on 8 vCPUs (AMD EPYC).", "search for the step's paths with the learned potential PET-MAD and D3(BJ) (70 atoms): 1,419 s on 16 vCPUs (Intel Xeon).", "r²SCAN+rVV10 search for saddles and their ends in the DFT code, with the learned potential PET-MAD choosing the steps (70 atoms): 1,506 s on 32 vCPUs (AMD EPYC).", "rev-vdW-DF2 single point, with a search for lower electronic states, 3 runs (64 to 70 atoms): 218 to 387 s each on 16 vCPUs (AMD EPYC).", "optB88-vdW single point, with a search for lower electronic states, 3 runs (64 to 70 atoms): 267 to 372 s each on 16 vCPUs (AMD EPYC, Intel Xeon).", "RPBE single point, with a search for lower electronic states, 3 runs (64 to 70 atoms): 198 to 664 s each on 16 vCPUs (AMD EPYC, Intel Xeon).", "rev-vdW-DF2 single point of a molecule in the DFT code, with a search for lower electronic states (6 atoms): 30 s on 8 vCPUs (Intel Xeon).", "optB88-vdW single point of a molecule in the DFT code, with a search for lower electronic states (6 atoms): 28 s on 8 vCPUs (Intel Xeon).", "RPBE single point of a molecule in the DFT code, with a search for lower electronic states (6 atoms): 15 s on 8 vCPUs (Intel Xeon).", "rev-vdW-DF2 single points on 3 structures in the DFT code, with a search for lower electronic states (70 atoms): 1,269 s on 16 vCPUs (AMD EPYC).", "optB88-vdW single points on 3 structures in the DFT code, with a search for lower electronic states (70 atoms): 1,191 s on 16 vCPUs (Intel Xeon).", "RPBE single points on 3 structures in the DFT code, with a search for lower electronic states (70 atoms): 1,690 s on 16 vCPUs (AMD EPYC).", "r²SCAN+rVV10 force constants by finite differences in the DFT code, 3 runs (70 atoms): 2,164 to 3,779 s each on 16 vCPUs (AMD EPYC, Intel Xeon).", "r²SCAN+rVV10 force constants by finite differences in the DFT code (6 atoms): 379 s on 8 vCPUs (Intel Xeon)."]}